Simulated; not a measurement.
{"material": "β-Al₀.₇₅In₀.₂₅GaO₃/β-Al₀.₅Ga₁.₅O₃ on β-Ga₂O₃(−201)", "family": "junctions of β-Ga₂O₃'s alloys", "design": {"substrate": "beta-Ga2O3", "face": "-201", "first": "beta-Al0.75In0.25GaO3", "second": "beta-Al0.5Ga1.5O3"}, "junction": "β-Al₀.₇₅In₀.₂₅GaO₃/β-Al₀.₅Ga₁.₅O₃ on β-Ga₂O₃(−201)", "structure": "β-gallia", "substrate": "β-Ga₂O₃", "face": "(−201)", "method": {"program": "dft", "version": "0.2.0 for most permittivities and relaxations of superlattices", "settings": "PAW at 520 eV. Each layer is relaxed in r²SCAN as a strained bulk crystal. Its band edges are those of a dielectric-dependent hybrid, which is PBE0 with its share of exact exchange set once to the inverse of the layer's electronic permittivity in r²SCAN. r²SCAN adds the shifts from a finer k-mesh and from spin–orbit coupling. The potentials at the atoms of an r²SCAN superlattice line up the two layers, whose middles are held while the interfaces relax, and the barriers are the mean of its two interfaces'."}, "check_against_measurements": {"summary": "The barrier for electrons was compared with 10 measured junctions of β-(Al,Ga)₂O₃ on β-Ga₂O₃ (Bhuiyan et al., 2020, 2021 and 2023; Wakabayashi et al., 2018), each a valence offset from photoemission plus measured gaps, with up to 52% Al, which was rounded to eighths. Its mean error was 0.07 eV in a value and 0.12 eV in a change between two junctions, but nine of the ten come from one laboratory and are uncertain by 0.15 to 0.2 eV, and four are on (100), which isn't offered here since its calculated value depends by up to 0.2 eV on where the alloy's cell is cut. The barrier for holes, on which the type of alignment rests, failed its check, and the face's effect, alloys with In or more Al, other substrates and the gaps are unchecked.", "properties": {"barrier for electrons": {"bar": "met", "least_change_taken_as_resolved": "0.2 eV"}}, "failed": {"barrier for holes": "an error in a change of 0.133 eV, against a bar of 0.06 and 0.125 for predicting no change"}}, "warnings": "An alloy is one small ordered cell, the interfaces are undoped, and the atoms don't vibrate. Whether a layer could be grown, or would relax its strain, separate or take another structure, is untested.", "definitions": "The barrier for electrons is the second layer's conduction edge less the first's, and that for holes is the first's valence edge less the second's. Of the four methods, the last is the result, and the only one that the check against measurements speaks of. The substrate only sets the lattice in the plane. Strain is positive under tension, against a lattice that in an alloy is interpolated linearly between calculated ones.", "barriers_from_the_first_layer_into_the_second_eV": {"r²SCAN": {"electrons": -0.199, "holes": 0.12}, "HSE06": {"electrons": -0.172, "holes": 0.114}, "dielectric-dependent hybrid": {"electrons": -0.193, "holes": 0.075}, "that hybrid with spin–orbit coupling": {"electrons": -0.193, "holes": 0.075}}, "calculated_alignment": "between straddling and staggered, as one barrier is under 0.1 eV", "layers": [{"material": "β-Al₀.₇₅In₀.₂₅GaO₃", "is_an_ordered_model_of_an_alloy": true, "strains_along_the_cell_vectors_in_the_plane_percent": [-0.35, 0.07], "principal_strains_in_the_plane_percent": [-0.35, 0.07], "strain_along_the_growth_percent": 0.08, "mean_bonds_A": {"In–O": 2.132, "Al–O": 1.95, "Ga–O in tetrahedra": 1.846}, "electronic_permittivity_r2scan": 3.5, "share_of_exact_exchange": 0.286, "orbitals_of_the_edges_r2scan": {"valence": {"O 2p": 0.982, "Ga 3d": 0.009}, "conduction": {"O 2s": 0.293, "O 2p": 0.071, "In 5s": 0.152, "Al 3s": 0.124, "Ga 4s": 0.344, "Ga 4p": 0.009}}, "gap_eV": {"r²SCAN": 3.323, "HSE06": 4.428, "dielectric-dependent hybrid": 5.526, "that hybrid with spin–orbit coupling": 5.527}, "structure_before_relaxing_A": {"symbols": ["O", "O", "O", "O", "O", "O", "O", "O", "O", "O", "O", "O", "In", "Al", "Al", "Al", "Ga", "Ga", "Ga", "Ga"], "cell": [[14.736743, 0.0, 0.0], [0.0, 3.039, 0.0], [3.422588, 0.0, 4.676211]], "positions": [[3.292158, 0.0, 1.014738], [10.66053, 1.5195, 1.014738], [13.05815, 0.0, 1.028766], [5.689778, 1.5195, 1.028766], [8.216411, 0.0, 1.239196], [15.584782, 1.5195, 1.239196], [9.942921, 0.0, 3.437015], [2.574549, 1.5195, 3.437015], [5.101181, 0.0, 3.647445], [12.469553, 1.5195, 3.647445], [14.867173, 0.0, 3.661473], [7.498801, 1.5195, 3.661473], [5.031028, 0.0, 0.028057], [12.3994, 1.5195, 0.028057], [13.128303, 0.0, 4.648154], [5.759931, 1.5195, 4.648154], [14.728133, 0.0, 1.800341], [7.359761, 1.5195, 1.800341], [3.431198, 0.0, 2.87587], [10.79957, 1.5195, 2.87587]]}, "structure_after_relaxing_A": {"symbols": ["O", "O", "O", "O", "O", "O", "O", "O", "O", "O", "O", "O", "In", "Al", "Al", "Al", "Ga", "Ga", "Ga", "Ga"], "cell": [[14.736743, 0.0, 0.0], [0.0, 3.039, 0.0], [3.466158, 0.0, 4.676155]], "positions": [[3.111278, 0.0, 1.039505], [10.739568, 1.5195, 0.947756], [13.016521, 0.0, 0.985783], [5.78249, 1.5195, 1.181574], [8.375839, 0.0, 1.210131], [15.530991, 1.5195, 1.225555], [10.169881, 0.0, 3.357777], [2.509757, 1.5195, 3.48436], [4.998786, 0.0, 3.752545], [12.622782, 1.5195, 3.706159], [14.904583, 0.0, 3.676283], [7.354487, 1.5195, 3.623778], [5.032727, 0.0, -0.010642], [12.382154, 1.5195, -0.012887], [13.26635, 0.0, 4.659876], [5.660214, 1.5195, 4.67245], [14.67696, 0.0, 1.803752], [7.489216, 1.5195, 1.767479], [3.36806, 0.0, 2.897434], [11.036377, 1.5195, 2.792878]]}}, {"material": "β-Al₀.₅Ga₁.₅O₃", "is_an_ordered_model_of_an_alloy": true, "strains_along_the_cell_vectors_in_the_plane_percent": [0.95, 1.06], "principal_strains_in_the_plane_percent": [0.95, 1.06], "strain_along_the_growth_percent": -0.75, "mean_bonds_A": {"Al–O": 1.952, "Ga–O": 2.0, "Ga–O in tetrahedra": 1.849}, "electronic_permittivity_r2scan": 3.57, "share_of_exact_exchange": 0.28, "orbitals_of_the_edges_r2scan": {"valence": {"O 2p": 0.984, "Ga 3d": 0.01}, "conduction": {"O 2s": 0.305, "O 2p": 0.045, "Al 3s": 0.078, "Ga 4s": 0.562, "Ga 4p": 0.009}}, "gap_eV": {"r²SCAN": 3.244, "HSE06": 4.371, "dielectric-dependent hybrid": 5.409, "that hybrid with spin–orbit coupling": 5.409}, "structure_before_relaxing_A": {"symbols": ["O", "O", "O", "O", "O", "O", "O", "O", "O", "O", "O", "O", "Al", "Ga", "Al", "Ga", "Ga", "Ga", "Ga", "Ga"], "cell": [[14.736743, 0.0, 0.0], [0.0, 3.039, 0.0], [3.377972, 0.0, 4.624077]], "positions": [[3.282477, 0.0, 1.003425], [10.650848, 1.5195, 1.003425], [13.048335, 0.0, 1.017297], [5.679963, 1.5195, 1.017297], [8.204587, 0.0, 1.22538], [15.572959, 1.5195, 1.22538], [9.910128, 0.0, 3.398696], [2.541756, 1.5195, 3.398696], [5.066381, 0.0, 3.60678], [12.434753, 1.5195, 3.60678], [14.832239, 0.0, 3.620652], [7.463867, 1.5195, 3.620652], [5.030761, 0.0, 0.027744], [12.399132, 1.5195, 0.027744], [13.083955, 0.0, 4.596332], [5.715583, 1.5195, 4.596332], [14.710956, 0.0, 1.78027], [7.342584, 1.5195, 1.78027], [3.40376, 0.0, 2.843807], [10.772131, 1.5195, 2.843807]]}, "structure_after_relaxing_A": {"symbols": ["O", "O", "O", "O", "O", "O", "O", "O", "O", "O", "O", "O", "Al", "Ga", "Al", "Ga", "Ga", "Ga", "Ga", "Ga"], "cell": [[14.736743, 0.0, 0.0], [0.0, 3.039, 0.0], [3.438344, 0.0, 4.616815]], "positions": [[3.378862, -0.0, 0.982559], [10.616387, 1.5195, 1.002012], [13.048662, 0.0, 1.018522], [5.714154, 1.5195, 0.951101], [8.254055, -0.0, 1.183468], [15.601822, 1.5195, 1.215454], [9.921033, 0.0, 3.433347], [2.573265, 1.5195, 3.401361], [5.126425, -0.0, 3.598293], [12.460933, 1.5195, 3.665714], [14.796225, 0.0, 3.634257], [7.5587, 1.5195, 3.614803], [5.054068, 0.0, 0.006472], [12.36268, 1.5195, 0.022532], [13.121019, -0.0, 4.610343], [5.812408, 1.5195, 4.594283], [14.721225, 0.0, 1.770674], [7.374949, 1.5195, 1.746745], [3.453862, -0.0, 2.846142], [10.800138, 1.5195, 2.87007]]}}], "superlattice": {"thicknesses_A": {"β-Al₀.₅Ga₁.₅O₃": 13.9, "β-Al₀.₇₅In₀.₂₅GaO₃": 14.0}, "atoms_held": [1, 4, 7, 10, 13, 16, 19, 22, 25, 28, 31, 34, 37, 40, 43, 46, 49, 52, 55, 58, 61, 64, 67, 70, 73, 76, 79, 82, 85, 88, 91, 94, 97, 100, 103, 106, 109, 112, 115, 118], "structure_before_relaxing_A": {"symbols": ["O", "O", "O", "O", "O", "O", "O", "O", "O", "O", "O", "O", "O", "O", "O", "O", "O", "O", "O", "O", "O", "O", "O", "O", "O", "O", "O", "O", "O", "O", "O", "O", "O", "O", "O", "O", "Al", "Al", "Al", "Ga", "Ga", "Ga", "Al", "Al", "Al", "Ga", "Ga", "Ga", "Ga", "Ga", "Ga", "Ga", "Ga", "Ga", "Ga", "Ga", "Ga", "Ga", "Ga", "Ga", "O", "O", "O", "O", "O", "O", "O", "O", "O", "O", "O", "O", "O", "O", "O", "O", "O", "O", "O", "O", "O", "O", "O", "O", "O", "O", "O", "O", "O", "O", "O", "O", "O", "O", "O", "O", "In", "In", "In", "Al", "Al", "Al", "Al", "Al", "Al", "Al", "Al", "Al", "Ga", "Ga", "Ga", "Ga", "Ga", "Ga", "Ga", "Ga", "Ga", "Ga", "Ga", "Ga"], "cell": [[14.736743, 0.0, 0.0], [0.0, 3.039, 0.0], [5.976763, 0.0, 27.87891]], "positions": [[3.378862, 0.0, 0.982559], [6.817206, 0.0, 5.599374], [10.25555, 0.0, 10.216189], [10.616387, 1.5195, 1.002012], [14.054731, 1.5195, 5.618827], [2.756332, 1.5195, 10.235642], [13.048662, 0.0, 1.018522], [1.750263, 0.0, 5.635337], [5.188607, 0.0, 10.252152], [5.714154, 1.5195, 0.951101], [9.152498, 1.5195, 5.567916], [12.590842, 1.5195, 10.184731], [8.254055, 0.0, 1.183468], [11.692399, 0.0, 5.800283], [15.130743, 0.0, 10.417098], [0.865079, 1.5195, 1.215454], [4.303423, 1.5195, 5.832269], [7.741767, 1.5195, 10.449084], [9.921033, 0.0, 3.433347], [13.359377, 0.0, 8.050162], [16.797721, 0.0, 12.666977], [2.573265, 1.5195, 3.401361], [6.011609, 1.5195, 8.018176], [9.449953, 1.5195, 12.634991], [5.126425, 0.0, 3.598293], [8.564769, 0.0, 8.215108], [12.003113, 0.0, 12.831923], [12.460933, 1.5195, 3.665714], [15.899277, 1.5195, 8.282529], [4.600878, 1.5195, 12.899344], [14.796225, 0.0, 3.634257], [3.497826, 0.0, 8.251072], [6.93617, 0.0, 12.867887], [7.5587, 1.5195, 3.614803], [10.997044, 1.5195, 8.231618], [14.435388, 1.5195, 12.848433], [5.054068, 0.0, 0.006472], [8.492412, 0.0, 4.623287], [11.930756, 0.0, 9.240102], [12.36268, 1.5195, 0.022532], [1.064281, 1.5195, 4.639347], [4.502625, 1.5195, 9.256162], [13.121019, 0.0, 4.610343], [16.559363, 0.0, 9.227158], [5.260964, 0.0, 13.843973], [5.812408, 1.5195, 4.594283], [9.250752, 1.5195, 9.211098], [12.689096, 1.5195, 13.827913], [14.721225, 0.0, 1.770674], [3.422826, 0.0, 6.387489], [6.86117, 0.0, 11.004304], [7.374949, 1.5195, 1.746745], [10.813293, 1.5195, 6.36356], [14.251637, 1.5195, 10.980375], [3.453862, 0.0, 2.846142], [6.892206, 0.0, 7.462957], [10.33055, 0.0, 12.079772], [10.800138, 1.5195, 2.87007], [14.238482, 1.5195, 7.486885], [2.940083, 1.5195, 12.1037], [13.426309, 0.0, 14.88995], [16.892467, 0.0, 19.566105], [5.621882, 0.0, 24.24226], [6.317856, 1.5195, 14.798201], [9.784014, 1.5195, 19.474356], [13.250172, 1.5195, 24.150511], [8.594809, 0.0, 14.836228], [12.060967, 0.0, 19.512383], [15.527125, 0.0, 24.188538], [16.097521, 1.5195, 15.032019], [4.826936, 1.5195, 19.708174], [8.293094, 1.5195, 24.384329], [3.954127, 0.0, 15.060576], [7.420285, 0.0, 19.736731], [10.886443, 0.0, 24.412886], [11.109279, 1.5195, 15.076], [14.575437, 1.5195, 19.752155], [18.041595, 1.5195, 24.42831], [5.748169, 0.0, 17.208222], [9.214327, 0.0, 21.884377], [12.680485, 0.0, 26.560532], [12.824788, 1.5195, 17.334805], [16.290946, 1.5195, 22.01096], [19.757104, 1.5195, 26.687115], [15.313817, 0.0, 17.60299], [18.779975, 0.0, 22.279145], [7.50939, 0.0, 26.9553], [8.20107, 1.5195, 17.556604], [11.667228, 1.5195, 22.232759], [15.133386, 1.5195, 26.908914], [10.482871, 0.0, 17.526728], [13.949029, 0.0, 22.202883], [17.415187, 0.0, 26.879038], [17.669518, 1.5195, 17.474223], [6.398933, 1.5195, 22.150378], [9.865091, 1.5195, 26.826533], [15.347758, 0.0, 13.839803], [4.077173, 0.0, 18.515958], [7.543331, 0.0, 23.192113], [7.960442, 1.5195, 13.837558], [11.4266, 1.5195, 18.513713], [14.892758, 1.5195, 23.189868], [8.844638, 0.0, 18.510321], [12.310796, 0.0, 23.186476], [15.776954, 0.0, 27.862631], [15.975245, 1.5195, 18.522895], [19.441403, 1.5195, 23.19905], [8.170818, 1.5195, 27.875205], [10.255248, 0.0, 15.654197], [13.721406, 0.0, 20.330352], [17.187564, 0.0, 25.006507], [17.804247, 1.5195, 15.617924], [6.533662, 1.5195, 20.294079], [9.99982, 1.5195, 24.970234], [13.683091, 0.0, 16.747879], [17.149249, 0.0, 21.424034], [5.878664, 0.0, 26.100189], [6.614665, 1.5195, 16.643323], [10.080823, 1.5195, 21.319478], [13.546981, 1.5195, 25.995633]]}, "structure_after_relaxing_A": {"symbols": ["O", "O", "O", "O", "O", "O", "O", "O", "O", "O", "O", "O", "O", "O", "O", "O", "O", "O", "O", "O", "O", "O", "O", "O", "O", "O", "O", "O", "O", "O", "O", "O", "O", "O", "O", "O", "Al", "Al", "Al", "Ga", "Ga", "Ga", "Al", "Al", "Al", "Ga", "Ga", "Ga", "Ga", "Ga", "Ga", "Ga", "Ga", "Ga", "Ga", "Ga", "Ga", "Ga", "Ga", "Ga", "O", "O", "O", "O", "O", "O", "O", "O", "O", "O", "O", "O", "O", "O", "O", "O", "O", "O", "O", "O", "O", "O", "O", "O", "O", "O", "O", "O", "O", "O", "O", "O", "O", "O", "O", "O", "In", "In", "In", "Al", "Al", "Al", "Al", "Al", "Al", "Al", "Al", "Al", "Ga", "Ga", "Ga", "Ga", "Ga", "Ga", "Ga", "Ga", "Ga", "Ga", "Ga", "Ga"], "cell": [[14.736743, 0.0, 0.0], [0.0, 3.039, 0.0], [5.976763, 0.0, 27.87891]], "positions": [[3.322327, -0.0, 0.937823], [6.817206, 0.0, 5.599374], [10.234912, -0.0, 10.222199], [10.604427, 1.5195, 0.99017], [14.054731, 1.5195, 5.618827], [2.773173, 1.5195, 10.192003], [13.051678, 0.0, 1.011375], [1.750263, 0.0, 5.635337], [5.172425, -0.0, 10.275999], [5.696767, 1.5195, 0.938294], [9.152498, 1.5195, 5.567916], [12.562121, 1.5195, 10.159254], [8.238446, -0.0, 1.16596], [11.692399, 0.0, 5.800283], [15.140842, 0.0, 10.436094], [0.91263, 1.5195, 1.184633], [4.303423, 1.5195, 5.832269], [7.724536, 1.5195, 10.432191], [9.915055, -0.0, 3.426759], [13.359377, 0.0, 8.050162], [17.048217, 0.0, 12.582834], [2.576335, 1.5195, 3.3997], [6.011609, 1.5195, 8.018176], [9.376337, 1.5195, 12.652276], [5.11004, -0.0, 3.582229], [8.564769, 0.0, 8.215108], [11.890888, -0.0, 12.875925], [12.449904, 1.5195, 3.666797], [15.899277, 1.5195, 8.282529], [4.753933, 1.5195, 12.907105], [14.797283, 0.0, 3.6146], [3.497826, 0.0, 8.251072], [7.043802, 0.0, 12.875794], [7.550442, 1.5195, 3.607655], [10.997044, 1.5195, 8.231618], [14.241242, 1.5195, 12.778203], [5.022579, -0.0, 0.000409], [8.492412, 0.0, 4.623287], [11.910147, -0.0, 9.222914], [12.352588, 1.5195, 0.004511], [1.064281, 1.5195, 4.639347], [4.506181, 1.5195, 9.22538], [13.120185, -0.0, 4.592882], [16.559363, 0.0, 9.227158], [5.387042, 0.0, 13.857626], [5.800472, 1.5195, 4.575181], [9.250752, 1.5195, 9.211098], [12.540352, 1.5195, 13.887885], [14.748296, 0.0, 1.731302], [3.422826, 0.0, 6.387489], [6.861449, 0.0, 11.017094], [7.36261, 1.5195, 1.734945], [10.813293, 1.5195, 6.36356], [14.215761, 1.5195, 10.922139], [3.435066, -0.0, 2.805653], [6.892206, 0.0, 7.462957], [10.253067, -0.0, 12.089152], [10.794843, 1.5195, 2.856784], [14.238482, 1.5195, 7.486885], [3.154406, 1.5195, 12.01523], [13.475635, 0.0, 14.938219], [16.892467, 0.0, 19.566105], [5.640702, 0.0, 24.238245], [6.331007, 1.5195, 14.813717], [9.784014, 1.5195, 19.474356], [13.23346, 1.5195, 24.197711], [8.595757, 0.0, 14.841095], [12.060967, 0.0, 19.512383], [15.539358, 0.0, 24.166108], [16.102176, 1.5195, 15.037419], [4.826936, 1.5195, 19.708174], [8.321544, 1.5195, 24.413294], [3.966472, 0.0, 15.083052], [7.420285, 0.0, 19.736731], [10.877255, -0.0, 24.389935], [11.062337, 1.5195, 15.114713], [14.575437, 1.5195, 19.752155], [18.055174, 1.5195, 24.442798], [5.757777, 0.0, 17.221364], [9.214327, 0.0, 21.884377], [12.433969, -0.0, 26.652685], [12.825153, 1.5195, 17.341788], [16.290946, 1.5195, 22.01096], [19.82913, 1.5195, 26.670917], [15.33174, 0.0, 17.617902], [18.779975, 0.0, 22.279145], [7.618484, 0.0, 26.918765], [8.216353, 1.5195, 17.552525], [11.667228, 1.5195, 22.232759], [14.982706, 1.5195, 26.906691], [10.486117, 0.0, 17.547703], [13.949029, 0.0, 22.202883], [17.306039, -0.0, 26.872318], [17.673654, 1.5195, 17.479988], [6.398933, 1.5195, 22.150378], [10.047563, 1.5195, 26.889366], [15.362695, 0.0, 13.834149], [4.077173, 0.0, 18.515958], [7.562866, 0.0, 23.209305], [7.973178, 1.5195, 13.855684], [11.4266, 1.5195, 18.513713], [14.894229, 1.5195, 23.217486], [8.847307, 0.0, 18.528561], [12.310796, 0.0, 23.186476], [15.650753, -0.0, 27.855013], [15.988091, 1.5195, 18.540984], [19.441403, 1.5195, 23.19905], [8.316342, 1.5195, 27.817001], [10.22585, -0.0, 15.698116], [13.721406, 0.0, 20.330352], [17.182061, -0.0, 24.994866], [17.805087, 1.5195, 15.625348], [6.533662, 1.5195, 20.294079], [10.037471, 1.5195, 25.019188], [13.702153, 0.0, 16.791311], [17.149249, 0.0, 21.424034], [5.954172, 0.0, 26.090652], [6.619389, 1.5195, 16.659421], [10.080823, 1.5195, 21.319478], [13.338073, 1.5195, 26.083895]]}}, "run_times": ["r²SCAN relaxation of a strained layer in the DFT code (20 atoms): 77 s on 16 vCPUs (AMD EPYC).", "r²SCAN bands and permittivity of a strained layer in the DFT code (20 atoms): 299 s on 16 vCPUs (AMD EPYC).", "r²SCAN, HSE06, dielectric-dependent hybrid and spin–orbit levels of a strained layer in the DFT code (20 atoms): 43 s on 16 vCPUs (AMD EPYC).", "r²SCAN relaxation of a strained layer in the DFT code (20 atoms): 30 s on 16 vCPUs (Intel Xeon).", "r²SCAN bands and permittivity of a strained layer in the DFT code (20 atoms): 51 s on 16 vCPUs (AMD EPYC).", "r²SCAN, HSE06, dielectric-dependent hybrid and spin–orbit levels of a strained layer in the DFT code (20 atoms): 83 s on 16 vCPUs (AMD EPYC).", "r²SCAN relaxation of the superlattice (120 atoms): 73 s on 16 vCPUs (AMD EPYC)."]}